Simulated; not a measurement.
{"formula": "CaY2RhO6", "space_group": "P2_1/c", "property": "band gap and magnetic moments under pressure", "method": {"name": "r²SCAN, from cells of slightly less and more volume with the shape and atoms relaxed, at 0 K", "program": "dft", "known_error": "In our tests of r²SCAN on nine mostly stiff crystals without moments, the gap's dE/d ln V was on average 1.0 eV from the measured one and its dE/dP 7 meV per GPa, though a soft crystal's error per GPa can be many times that, and those tests say nothing of a magnet's slopes."}, "notes": ["The remaining notes are on the crystal's structure and ground state.", "r²SCAN can choose the wrong magnetic order, or give one to a crystal that really has none."], "caution": "The crystal's structure or ground state is in some doubt; see the notes after the results.", "values": {"gap_slope_with_pressure_meV_per_GPa": -17.8, "gap_slope_with_log_volume_eV": 2.65, "least_direct_gap_slope_with_log_volume_eV": 1.5, "log_moment_slope_with_log_volume": 0.12, "hydrostatic_bulk_modulus_GPa": 148}, "structure": {"cell": {"a": 5.428, "b": 5.831, "c": 9.625, "beta": 124.66}, "sites": [["Y", "4e", 0.2217, 0.0675, 0.7454], ["Ca", "2a", 0, 0, 0], ["Rh", "2d", 0.5, 0, 0.5], ["O", "4e", 0.1445, 0.1768, 0.4404], ["O", "4e", 0.243, 0.7086, 0.4158], ["O", "4e", 0.4122, 0.0709, 0.2719]], "relaxed_in": "r²SCAN", "starting_structure": "a guess, made by putting other elements into a known structure and scaling its cell"}, "ground_state": {"method": "r²SCAN", "program": "dft", "energy_above_hull_meV_per_atom": 82, "band_gap_eV": 0.08, "magnetic_order": "ferromagnetic", "kind_of_order_is_decided_in_this_method": false}, "notes_on_the_results": {"notes": ["With 1% less and more volume (steps of 0.01 in ln V), and the shape and atoms relaxed, in the same magnetic order, the pressure changes by +1.52 and −1.45 GPa, which is a bulk modulus of 148 GPa. Each 1% of volume changes a by 0.31%, b by 0.16% and c by 0.40%, and the angles too.", "The r²SCAN gap changes by −27 meV when squeezed and by +26 meV when stretched, so dE/d ln V is 2.65 eV and dE/dP is −17.8 meV per GPa.", "The least direct gap changes by −15 meV when squeezed and by +15 meV when stretched, so its dE/d ln V is 1.50 eV and its dE/dP is −10.1 meV per GPa.", "The integral of the spin density's size, which is 0.11 μB per atom, changes by −0.13% when squeezed and by +0.12% when stretched, so d ln m/d ln V is 0.12. The net moment doesn't change.", "The remaining notes are on the crystal's structure and ground state.", "The crystal's relaxation moved far from the starting structure.", "The magnetic order is undecided, since the lowest states are too close to rank with confidence.", "The gap depends on the order: in r²SCAN and on the same k-points, another state, with opposed spins and no net moment, has a gap of 0.28 eV.", "Without a U, the gap in r²SCAN of a compound with moments on an open d shell can be several times too narrow.", "The ground state leaves out spin–orbit coupling, which is strong on Rh, and can change or remove the moments, and with them the order and any gap."]}, "run_times": {"this_property": ["r²SCAN relaxation in a fixed cell, 9 runs (20 atoms, 360 k-points, spin-polarised): from 46 s (1 step) to 2.5 min (5 steps) on 16 vCPUs (AMD EPYC), summing to 13 min.", "r²SCAN single point with band energies, 3 runs (20 atoms, 360 k-points, spin-polarised): from 58 s (bands at 274 k-points) to 65 s (bands at 166 k-points) on 16 vCPUs (AMD EPYC), summing to 3.0 min.", "Together these used 4.4 vCPU-hours."]}}